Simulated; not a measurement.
{"material": "rutile TiO₂ with 2 Sc for Ti and 2 Cl for O in 8 formula units, in the lowest arrangement found, stress-free", "wanted": "its permittivity, soft modes and gap, as a capacitor's dielectric", "series": ["rutile TiO₂ with 2 Sc for Ti in 8 formula units, made neutral, in the lowest arrangement found, stress-free: what makes it neutral changes", "rutile TiO₂ with 2 M for Ti and 2 Cl for O in 8 formula units, in the lowest arrangement found, stress-free: M changes", "rutile TiO₂ with n times 1 Sc for Ti and 1 Cl for O, in the lowest arrangement found, stress-free: the share changes"], "method": "Plane-wave PAW DFT in VASP 6.6.1 (a patched build, r10 and r13), at 0 K and without spin, in a neutral periodic cell, Ti₆Sc₂O₁₄Cl₂. It has a cutoff of 600 eV, mostly the GW potentials, a correction for Pulay stress, and 16 k-points, moved a quarter of a step off Γ. The learned potential PET-MAD relaxed all 96 distinct arrangements of the added and missing atoms. It then searched for distortions from 222 shaken starts, and PBEsol relaxed its lowest 4 minima and went on from the lowest. The arrangements had two searches, of which the second and longer favoured symmetric ones, and replaced the first only if PBEsol put it 3 meV per formula unit lower. As the cell repeats, its added Sc atoms form endless sheets of sites under 4.7 Å apart. Each functional relaxed the atoms and the lattice itself, and went on downhill wherever a vibration at Γ was unstable, alone or with a strain, whose stiffness was taken from the learned potential. So only distortions with this cell's period were tried. Force constants are by central differences: along all 69 directions in PBEsol, and along the soft and polar ones (9 in r²SCAN+rVV10 and 10 in the LDA) in the others, with PBEsol's between the rest. Optical permittivities and Born charges are by perturbation theory, which VASP doesn't have for meta-GGAs. So each permittivity that is labelled r²SCAN+rVV10 has that functional's structure and forces, but PBEsol's optical part and Born charges on that structure. For fields of 1 MV/cm, the atoms are relaxed at fixed strain under the field's forces on their zero-field Born charges, with the symmetry that the field leaves. Gaps are on a finer mesh through Γ. A hybrid's is for the r²SCAN+rVV10 structure, as PBEsol's gap there plus the hybrid's change from it on a coarse mesh. The dielectric-dependent hybrid is PBE0 with its share of exact exchange set to 1 over PBEsol's mean optical permittivity there.", "definitions": "Permittivities are relative and at fixed strain, for one domain with classical ions at 0 K, and have no part from moving walls, hopping defects or carriers. a, b and c are the conventional axes of the ideal rutile structure, as this cell deforms them. Where it shears them, values along a, b and c are along the three perpendicular directions that lie nearest to them. A mean is a third of the trace. A numerical range is for every force constant being 0.1 eV/Å² stiffer or softer, and a permittivity is given as over a value where a direction that carries a dipole is too flat to resolve. The permittivity between two fields is the change in electric displacement over the change in field, each applied to the relaxed cell. An axis's soft mode is the lowest transverse vibration that gives at least a tenth of the ions' permittivity along it, or else the one that gives most. Where several give about a tenth, a slight change in the forces can change which that is. A negative frequency is an imaginary one. A polar distortion is one that allows a polarisation which the ions on their ideal sites wouldn't, and may be only a dopant's off-centring. Shifts are from the nearest ideal sites, less the anions' mean shift. Their polarisation has no part from the electrons, and includes that of the atoms that move around a dopant or vacancy, which isn't ferroelectricity. Space groups hold within 0.012 Å, and coordinations are Hoppe's effective ones. A cell's framework is the bonds of the cations on Ti's sites, up to 1.3 times each one's mean length. The cell counts as its phase while it keeps most of the ideal framework's bonds, gains few others, and keeps roughly its shape, so it may be tilted, distorted, or rebuilt around a dopant.", "known_errors": ["Against measurements, where the first method is judged by marks that were set beforehand. In these checks alone, a cell with any polar distortion counts as having a 1/ε of 0, since none of the measured crystals is ferroelectric.", "1/ε of rutile, anatase, SnO₂ and GeO₂ at room temperature, in r²SCAN+rVV10, PBEsol and the LDA: 7 values are off by a mean 27%, 31% and 21%, or with signs −23%, −31% and −19% (mark 20%). That misses.", "1/ε of rutile, titanates and BaZrO₃ under 50 K, in r²SCAN+rVV10, PBEsol and the LDA: 6 values are off by a mean 32%, 49% and 31%, or with signs −27%, −49% and −2.7% (mark 20%). That misses.", "1/ε between undoped oxides or their axes, in r²SCAN+rVV10, PBEsol and the LDA: 20 changes are off by 23%, 24% and 26% of their mean size (mark 50%); the sign is right in 20, 20 and 20 of 20 (mark 80%). That passes. Scored again afterwards, with each polar cell's own permittivity: 20 changes are off by 24%, 26% and 26% of their mean size; the sign is right in 20, 19 and 20 of 20.", "1/ε with doping or alloying, in rutile, perovskites and MgO, where Al in rutile has only a sign, in r²SCAN+rVV10, PBEsol and the LDA: 7 changes are off by 132%, 122% and 136% of their mean size (mark 50%); the sign is right in 8, 5 and 7 of 10 (mark 80%). That misses. Scored again afterwards, with each polar cell's own permittivity: 7 changes are off by 62%, 72% and 63% of their mean size; the sign is right in 8, 6 and 7 of 10.", "SrTiO₃'s permittivity between ±1 MV/cm at room temperature, from a fit that is probably extrapolated, and which of two directions in rutile a field lowers more, in r²SCAN+rVV10, PBEsol and the LDA: 1 value is off by 39%, 54% and 17%, or with signs 39%, 54% and 17% (mark 30%); the sign is right in 1, 1 and 1 of 1 (mark 100%). That misses.", "Undoped oxides' soft modes at room temperature, in r²SCAN+rVV10, PBEsol and the LDA: 11 values are off by a mean 17%, 27% and 15%, or with signs −14%, −27% and −9% (mark 15%). That misses.", "Undoped oxides' lattice constants at room temperature, in r²SCAN+rVV10, PBEsol and the LDA: 12 values are off by a mean 0.2%, 0.3% and 1.2%, or with signs −0.2%, −0.3% and −1.2% (mark 0.5%). That passes.", "Undoped oxides' optical permittivity, which for the first method is PBEsol's on its structure, in r²SCAN+rVV10, PBEsol and the LDA: 7 values are off by a mean 15%, 16% and 15%, or with signs 15%, 16% and 15% (mark 10%). That misses.", "Undoped oxides' gaps, mostly optical ones, in HSE06, the dielectric-dependent hybrid, r²SCAN+rVV10, PBEsol and the LDA: 18 values are off by a mean 8%, 6%, 29%, 42% and 40%, or with signs −2.6%, 3.0%, −29%, −42% and −40% (mark 10%); 11 changes are off by 38%, 20%, 38%, 48% and 43% of their mean size (mark 50%); the sign is right in 10, 11, 10, 9 and 10 of 11 (mark 80%). That passes.", "Undoped rutile TiO₂ is much too soft here. Its permittivity in r²SCAN+rVV10 is about 270 along a and 440 along c, against a measured 90 and 167 at room temperature, and 115 and 251 at 4 K (Samara and Peercy). So it probably turns polar too readily with strain or dopants. In PBEsol even the stress-free crystal distorts, by its vibration at (½, ½, ¼), which the real one doesn't.", "A ferroelectric cell's permittivity is that of one frozen domain. So a dopant or strain that makes it more polar can lower it here, and yet raise it at room temperature, by bringing the Curie point nearer. No such permittivity has a check against measurements.", "A finer k-mesh moved a soft mode's force constant by up to 0.1 eV/Å² in rutile, anatase and SrTiO₃, which is about 3% of a permittivity of 100, and 30% of one of 1,000. Equivalent axes can differ by as much. Four cases were repeated whole on finer meshes, which moved their gaps by under 1%.", "In the first 63 repeats in Quantum ESPRESSO, with other potentials, PBEsol's 1/ε differed by a median 3%. Soft crystals differed more: KTaO₃'s permittivity was about 330 here and 2,500 there, and BaO's 109 and 75.", "A doped cell is one arrangement, and not an average over them. So the arrangement, and the cell's shape, can decide the sign of a change, and of a trend with the share.", "The learned potential slightly favours polar forms. Of the first 135 cells that were searched again from another seed, two ended lower, by 1 and 4 meV per formula unit. "], "doubts": ["Some of these results are doubtful; see the notes after them."], "principal_static_permittivities": {"r²SCAN+rVV10": [47.4, 69.0, 217], "LDA": [45.1, 45.8, 141]}, "its_share_of_the_ions'_permittivity": {"r²SCAN+rVV10": [0.2, 0.2, 0.11], "LDA": [0.18, 0.18, 0.23]}, "gap_eV": {"r²SCAN+rVV10": 2.54, "LDA": 2.04, "HSE06": 3.66, "dielectric-dependent hybrid": 3.53}, "dielectric-dependent_hybrid's_share_of_exact_exchange": 0.155, "space_group": {"r²SCAN+rVV10": "Imma", "PBEsol": "Imma", "LDA": "Imma"}, "a_b_c_A": {"r²SCAN+rVV10": [4.799, 4.799, 3.087], "LDA": [4.742, 4.742, 3.058]}, "angles_deg": {"r²SCAN+rVV10": [90.0, 90.0, 83.5], "LDA": [90.0, 90.0, 83.9]}, "volume_per_formula_unit_A3": {"r²SCAN+rVV10": 35.32, "LDA": 34.18}, "what_explains_them_in_r²SCAN+rVV10": {"by_element": {"Ti": {"shortest_bond_A": 1.828, "coordination": 5.0, "largest_shift_A": 0.45}, "Sc": {"shortest_bond_A": 2.078, "coordination": 5.5, "largest_shift_A": 0.0}, "O": {"largest_shift_A": 0.24}, "Cl": {"largest_shift_A": 0.16}}, "framework's_bonds": {"ideal": 48, "lost": 0, "new": 0}, "valence_edge": {"elements'_shares": {"O": 0.53, "Cl": 0.44}}, "conduction_edge": {"elements'_shares": {"Ti": 0.89, "O": 0.08}}}, "r²SCAN+rVV10_structure": {"cell_A": [[5.062, 5.063, 0.0], [4.521, -4.521, 0.0], [-4.792, -0.271, -6.173]], "fractional_positions": {"Ti": "0.3551 0.8870 0.7741; 0.0810 0.6130 0.2259; 0.9190 0.3870 0.7741; 0.1870 0.2500 0.5000; 0.6449 0.1130 0.2259; 0.8130 0.7500 0.5000", "Sc": "0.0000 0.0000 0.0000; 0.5000 0.5000 0.0000", "O": "0.3370 0.1687 0.7371; 0.3370 0.5685 0.7371; 0.0684 0.7500 0.5000; 0.0999 0.3313 0.2629; 0.0999 0.9315 0.2629; 0.1876 0.5094 0.0187; 0.9001 0.0685 0.7371; 0.9001 0.6687 0.7371; 0.9316 0.2500 0.5000; 0.6630 0.4315 0.2629; 0.3311 0.0094 0.0187; 0.6689 0.9906 0.9813; 0.6630 0.8313 0.2629; 0.8124 0.4906 0.9813", "Cl": "0.4671 0.7500 0.5000; 0.5329 0.2500 0.5000"}}, "notes_on_the_results": {"doubts": ["In PBEsol a vibration that carries a dipole is so soft that the static permittivity along b (the most polarisable axis in PBEsol) is uncertain by more than 20%.", "The functionals differ more than twofold on the static permittivity along b (the most polarisable axis in PBEsol).", "In PBEsol a vibration is so flat that the space group, and the directions of any tilts or polarisation, aren't settled."]}, "run_times": ["a search with the learned potential PET-MAD, 3 runs (24 atoms): 199 to 207 s each on 16 vCPUs (AMD EPYC, Intel Xeon).", "a search with the learned potential PET-MAD, 3 runs (24 atoms): 164 to 263 s each on 32 vCPUs (AMD EPYC).", "PBEsol relaxation in VASP, 19 runs (24 atoms): 106 to 874 s each on 16 vCPUs (AMD EPYC, Intel Xeon).", "PBEsol forces on displaced atoms in VASP, 12 runs (24 atoms): 561 to 1,913 s each on 16 vCPUs (AMD EPYC, Intel Xeon).", "r²SCAN+rVV10 relaxation in VASP, 12 runs (24 atoms): 433 to 1,608 s each on 16 vCPUs (AMD EPYC, Intel Xeon).", "PBEsol permittivity and Born charges by perturbation theory in VASP, 4 runs (24 atoms): 919 to 1,515 s each on 16 vCPUs (AMD EPYC, Intel Xeon).", "r²SCAN+rVV10 forces on displaced atoms in VASP, 8 runs (24 atoms): 590 to 1,571 s each on 16 vCPUs (AMD EPYC).", "LDA relaxation in VASP, 10 runs (24 atoms): 117 to 942 s each on 16 vCPUs (AMD EPYC, Intel Xeon).", "LDA forces on displaced atoms in VASP, 10 runs (24 atoms): 79 to 922 s each on 16 vCPUs (AMD EPYC, Intel Xeon).", "r²SCAN+rVV10 relaxation under constant forces in VASP, 2 runs (24 atoms): 1,242 to 1,742 s each on 16 vCPUs (AMD EPYC).", "r²SCAN+rVV10 levels on a fine mesh in VASP (24 atoms): 506 s on 16 vCPUs (AMD EPYC).", "PBEsol relaxation under constant forces in VASP (24 atoms): 863 s on 16 vCPUs (AMD EPYC).", "PBEsol levels on a fine mesh in VASP, 4 runs (24 atoms): 287 to 459 s each on 16 vCPUs (AMD EPYC, Intel Xeon).", "LDA permittivity and Born charges by perturbation theory in VASP (24 atoms): 1,669 s on 16 vCPUs (AMD EPYC).", "LDA relaxation under constant forces in VASP (24 atoms): 568 s on 16 vCPUs (AMD EPYC).", "LDA levels on a fine mesh in VASP (24 atoms): 223 s on 16 vCPUs (Intel Xeon).", "HSE06 single point in VASP, 3 runs (24 atoms): 619 to 707 s each on 32 vCPUs (AMD EPYC).", "dielectric-dependent hybrid single point in VASP (24 atoms): 585 s on 32 vCPUs (AMD EPYC)."]}